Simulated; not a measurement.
{"formula": "Ta2Co3", "space_group": "Fdd2", "property": "magnetic ground state among collinear orders", "method": {"name": "r²SCAN", "program": "dft", "known_error": "On metals of V to Ni other than oxides and halides in our tests, it told rightly whether a magnet has a net moment or is an antiferromagnet in 82 of 96, made strong magnets' net moments 14% too large on average, and gave moments to 13 of 22 that have no magnetic order. Its competing phases and elements may have used any of our builds. Put on one zero, their energies agreed within 0.13 meV per atom in nine of ten, but about one magnetic run in fifty ended in another state."}, "notes": ["The values leave out spin–orbit coupling.", "r²SCAN puts the magnetic metals Cr, Fe and Co too low in energy beside many of their compounds, so one that has been made can seem unstable, most of all where that element is among its competing phases."], "values": {"magnetic_order": "none", "kind_of_order_is_decided_in_this_method": true, "net_moment_μB_per_formula_unit": 0.0}, "structure": {"cell": {"a": 8.319, "b": 11.796, "c": 5.355}, "sites": [["Ta", "16b", 0.0768, 0.202, 0], ["Co", "8a", 0, 0, 0.1151], ["Co", "16b", 0.0545, 0.1076, 0.4719]], "relaxed_in": "r²SCAN", "starting_structure": "a calculated one from the Alexandria database"}, "ground_state": {"method": "r²SCAN", "program": "dft", "energy_above_hull_meV_per_atom": 112}, "notes_on_the_results": {"notes": ["No lower state came from starting with parallel or opposed spins."]}}